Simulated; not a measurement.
{"formula": "Sc2Zr5In", "space_group": "Amm2", "property": "electric field gradients and quadrupole couplings", "method": {"name": "r²SCAN", "program": "dft", "known_error": "In our tests on 74 crystals, 83 quadrupole couplings of various elements lay typically 10% from the measured ones, and within 25% four times in five, though small ones can be far off."}, "notes": ["The gradients are for atoms at rest. Vzz is the tensor's principal value of largest size. A coupling is the size of eQVzz/h, for the isotope's tabulated quadrupole moment Q (Stone, IAEA, INDC(NDS)-0833, 2021). A site's number counts its element's sites in the structure's order.", "Spin–orbit coupling is left out, which can move the gradients at and beside In. In our tests it moved some heavy elements' by next to nothing, and Bi's in Bi₂Se₃ by over half."], "caution": "Some of these results are doubtful; see the notes after them.", "values": {"sites": {"Sc1": {"Vzz_1e21_V_per_m2": 0.99, "asymmetry": 0.56, "isotope": "45Sc", "quadrupole_coupling_size_MHz": 5.25, "highest_NQR_line_MHz": 1.09}, "Sc2": {"Vzz_1e21_V_per_m2": -1.93, "asymmetry": 0.05, "isotope": "45Sc", "quadrupole_coupling_size_MHz": 10.3, "highest_NQR_line_MHz": 2.2}, "Zr1": {"Vzz_1e21_V_per_m2": 4.78, "asymmetry": 0.43, "isotope": "91Zr", "quadrupole_coupling_size_MHz": 20.4, "highest_NQR_line_MHz": 5.9}, "Zr2": {"Vzz_1e21_V_per_m2": -2.58, "asymmetry": 0.91, "isotope": "91Zr", "quadrupole_coupling_size_MHz": 11.0, "highest_NQR_line_MHz": 2.95}, "Zr3": {"Vzz_1e21_V_per_m2": -3.58, "asymmetry": 0.15, "isotope": "91Zr", "quadrupole_coupling_size_MHz": 15.2, "highest_NQR_line_MHz": 4.55}, "In": {"Vzz_1e21_V_per_m2": 1.61, "asymmetry": 0.24, "Vzz_axis": "along b (towards a neighbouring Sc)", "isotope": "115In", "quadrupole_coupling_size_MHz": 30.1, "highest_NQR_line_MHz": 4.99}}}, "structure": {"cell": {"a": 5.135, "b": 6.473, "c": 11.201}, "sites": [["Sc", "2a", 0, 0, 0], ["Sc", "2b", 0.5, 0, 0.338], ["Zr", "2a", 0, 0, 0.507], ["Zr", "4d", 0, 0.2451, 0.7543], ["Zr", "4e", 0.5, 0.2441, 0.5851], ["In", "2b", 0.5, 0, 0.8384]], "relaxed_in": "r²SCAN", "starting_structure": "a calculated one from the Open Quantum Materials Database"}, "ground_state": {"method": "r²SCAN", "program": "dft", "energy_above_hull_meV_per_atom": 92, "magnetic_order": "none"}, "notes_on_the_results": {"notes": ["By Löwdin's projections, In's p orbital along the axis of Vzz holds 0.92 electrons, and the two across it 0.94 each on average. These counts move charge from anions to cations, so they compare only between sites with like neighbours, and to about 0.03 electron. In our tests an imbalance of under 0.2 electron followed the gradient poorly.", "At Sc1, Sc2, Zr1, Zr2 and Zr3, a coarser mesh of k-points may change the gradient by up to a quarter, or by 0.04 × 10²¹ V/m² where it is small.", "Where the asymmetry is near 1, Vzz's sign and axis say little."]}, "run_times": {"this_property": ["r²SCAN single point with electric field gradients, 2 runs (8 atoms): 20 s (960 k-points) and 32 s (2,160 k-points) on 16 vCPUs (AMD EPYC).", "r²SCAN single point (8 atoms, 504 k-points): 39 s on 4 vCPUs (AMD EPYC).", "Together these used 16 vCPU-minutes."]}}